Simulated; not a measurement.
{"formula": "TaCrGa", "space_group": "Imma", "property": "magnetic ordering temperature, exchange couplings and magnons", "method": {"name": "r²SCAN linear response, with a classical Monte Carlo", "program": "The DFT code and UppASD 6.0.2"}, "notes": ["The spins are turned slightly, with all the electrons free to relax, and the energy is mapped on E = −Σ J e·e over pairs of unit vectors, so a positive J favours parallel spins.", "The Curie–Weiss temperature is much rougher than an ordering temperature, and can have the wrong sign where couplings compete.", "A coupling's neighbours are the number of such pairs that an atom of its first site has, on average.", "The values leave out spin–orbit coupling.", "The remaining notes are on the crystal's structure and ground state.", "r²SCAN puts the magnetic metals Cr, Fe and Co too low in energy beside many of their compounds, so one that has been made can seem unstable, most of all where that element is among its competing phases.", "r²SCAN can give a metal moments that are too large, or that the real one lacks, and can choose the wrong order."], "caution": "Some of these results are doubtful; see the notes after them.", "values": {"neel_temperature_K": 1140, "mean_field_temperature_K": 1770, "curie_weiss_temperature_K": -1690, "model_keeps_the_order": true, "magnon_bandwidth_meV": 516, "fastest_magnon_speed_km_per_s": 150, "slowest_magnon_speed_km_per_s": 90, "mean_spins_with_what_they_induce_μB": {"Cr": 2.08}, "chief_couplings": [{"pair": "Cr–Cr", "distance_Å": 2.46, "neighbours": 2, "spins": "opposed", "J_meV": -155.6}, {"pair": "Cr–Cr", "distance_Å": 4.37, "neighbours": 4, "spins": "parallel", "J_meV": 12.5}, {"pair": "Cr–Cr", "distance_Å": 4.93, "neighbours": 2, "spins": "parallel", "J_meV": -6.8}, {"pair": "Cr–Cr", "distance_Å": 5.02, "neighbours": 4, "spins": "opposed", "J_meV": -19.1}, {"pair": "Cr–Cr", "distance_Å": 5.02, "neighbours": 4, "spins": "opposed", "J_meV": -11.7}, {"pair": "Cr–Cr", "distance_Å": 5.66, "neighbours": 4, "spins": "opposed", "J_meV": 2.1}, {"pair": "Cr–Cr", "distance_Å": 6.58, "neighbours": 8, "spins": "parallel", "J_meV": -2.2}]}, "structure": {"cell": {"a": 4.926, "b": 5.096, "c": 7.099}, "sites": [["Ta", "4e", 0, 0.25, 0.629], ["Cr", "4c", 0.25, 0.25, 0.25], ["Ga", "4a", 0, 0, 0]], "relaxed_in": "r²SCAN", "starting_structure": "a calculated one from the Alexandria database"}, "ground_state": {"method": "r²SCAN", "program": "dft", "energy_above_hull_meV_per_atom": 77, "magnetic_order": "antiferromagnetic"}, "notes_on_the_results": {"notes": ["The state that began with all its spins parallel has moments of quite other sizes, and lies 153 meV per spin above this order in r²SCAN, which is far less than in the model. So its spins don't follow the model, and none of these values can be relied on.", "In this calculation it is a metal.", "All of one atom's couplings add up to: Cr +459 meV. In such a sum each counts as positive where it favours this order. The model fades them out between 12 and 24 Å, and each sum is of the faded ones, though the chief couplings are given whole. In the model, parallel spins lie 448 meV per spin above this order, with the structure held.", "In the model this order is stable against every small turn, so no spiral, canting or other order lies lower.", "The magnons are from linear spin-wave theory without anisotropy. The higher magnons would be broadened by the electrons' spin flips.", "The response is on a k-mesh of 500 points, with a smearing of 0.1 eV.", "A metal's distant couplings converge slowly. In our test on 142 metals of up to 16 atoms, by the force theorem, a k-mesh 1.5 times as fine, with the couplings faded out by 36 Å, changed the mean-field temperature by a median 1%. It changed those stiffnesses and magnon speeds that we would give as values by a median 3%, and one in ten by over 14%, and it reversed the order's stability against small turns in 9 of the metals."]}, "run_times": {"this_property": ["r²SCAN single point (12 atoms, 90 k-points, spin-polarised, light settings): 17 s on 4 vCPUs (AMD EPYC).", "r²SCAN single point with exchange couplings (12 atoms, 500 k-points, spin-polarised): 8.2 min on 16 vCPUs (Intel Xeon).", "UppASD, classical Heisenberg Monte Carlo temperature scan with the model's ground state and spin waves (4 spins and 2,608 couplings per cell, supercells of some thousands of spins): 4.6 min on 4 vCPUs (AMD EPYC).", "Together these used 2.5 vCPU-hours."]}}